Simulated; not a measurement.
{"formula": "K2CuBr3", "space_group": "Pnma", "property": "large polarons", "method": {"name": "r²SCAN+rVV10, by Fröhlich's model and Feynman's solution of it, from the band masses, the Born charges and the vibrations at Γ, with the response to a field in r²SCAN", "program": "dft", "known_error": "In our tests on six simple semiconductors and halides, the electrons' coupling lay within 20% of the value that follows from measurements in five (listed by Devreese, arXiv:cond-mat/0004497) and was half of it in CuCl (whose measured phonon we took from memory), and holes, edges of d or f bands and compounds of Pb, Bi or Po weren't tested."}, "notes": ["Spin–orbit coupling is left out. Where an edge is made of the levels of Br, other than s levels, it can change that carrier's mass severalfold, and the other values change with the mass.", "Masses are in electron masses, at the polar phonons' energy from each band edge, and α is the Fröhlich coupling. The model leaves out short-range forces, which can trap a carrier whatever its α.", "The remaining notes are on the crystal's structure and ground state.", "r²SCAN binds monovalent Cu in halides too weakly against divalent Cu and the metal, by 0.3 to 0.5 eV for each Cu atom in our tests against measurement. So it makes the real CuCl, CuBr and CuI unstable, and halides with less Cu too stable.", "r²SCAN+rVV10 puts Cu's and Ag's filled d levels too high, so such a compound's gap is typically 1 to 2 eV too narrow, and can close."], "values": {"electron_frohlich_coupling": 2.19, "electron_polaron_binding_meV": 46, "electron_polaron_mass_m_e": 0.54, "hole_frohlich_coupling": null, "hole_polaron_binding_meV": null, "hole_polaron_mass_m_e": null, "mean_longitudinal_polar_phonon_meV": 20}, "structure": {"cell": {"a": 12.457, "b": 4.255, "c": 13.088}, "sites": [["K", "4c", 0.0142, 0.25, 0.1773], ["K", "4c", 0.1772, 0.25, 0.5163], ["Cu", "4c", 0.2554, 0.25, 0.8036], ["Br", "4c", 0.131, 0.25, 0.948], ["Br", "4c", 0.2774, 0.25, 0.2093], ["Br", "4c", 0.4421, 0.25, 0.8624]], "relaxed_in": "r²SCAN+rVV10", "starting_structure": "a calculated one from the Materials Project"}, "ground_state": {"method": "r²SCAN+rVV10", "program": "dft", "energy_above_hull_meV_per_atom": 3, "magnetic_order": "none"}, "notes_on_the_results": {"notes": ["ε∞ is 3.11 and ε₀ is 5.58, and 1/ε∞ − 1/ε₀, as a mean over directions, is 0.142. The longitudinal polar modes that screen most lie between 18 and 22 meV.", "Electrons, at Γ: the conductivity mass is 0.35, and α uses ⟨√m⟩² = 0.35. Summed over the polar modes, α is 2.19, and with a mean phonon of 20 meV the length √(ħ/2mω) is 23.2 Å. The polaron is bound by 45.5 meV, and its mass is 0.54.", "Holes, at Γ: by our interpolation, one of their bands is flat, or curves the other way, in some direction, so no mass is given, and the model isn't applied.", "Each band within 0.12 eV of an edge is calculated out to 0.4 Å⁻¹ from it, and interpolated smoothly between the calculated directions. The conductivity mass is from the carriers' mean squared speed in those bands, by Boltzmann's weights. Their kT is set to two fifths of the phonons' energy, so that a parabolic band's current would be carried at that energy.", "For the coupling and the range of masses, a band is taken as a parabola in each direction, which understates α and the polaron's mass where it flattens further out. Where it doesn't reach the phonons' energy, the parabola is fitted where it comes nearest to that, and is rough. In the coupling, a split-off band counts by its Boltzmann factor at 300 K, or is left out if it's over 0.04 eV away and flat in some direction. A polaron's mass is the conductivity mass times the factor that Feynman's whole solution gives for the ellipsoid that best fits its band."]}, "run_times": {"this_property": ["r²SCAN+rVV10 finite-difference Γ-point phonons with their ground state (24 atoms, 24 k-points): 4.6 min on 16 vCPUs (Intel Xeon).", "r²SCAN DFPT permittivity and Born charges with their ground state (24 atoms, 24 k-points, further k-points of its own for the field's response): 48 s on 16 vCPUs (AMD EPYC).", "r²SCAN+rVV10 single point with band energies (24 atoms, 12 k-points, bands at 56 k-points): 38 s on 16 vCPUs (Intel Xeon).", "r²SCAN+rVV10 single point with band energies (24 atoms, 12 k-points, bands at 169 k-points): 2.1 min on 16 vCPUs (Intel Xeon).", "Together these used 2.2 vCPU-hours."]}}